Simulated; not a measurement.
{"formula": "C18H18N4NiO6", "space_group": "P-1", "property": "band gap", "method": {"name": "HSE06, without phonons or spin–orbit coupling", "program": "dft", "known_error": "In our tests on 44 magnetic insulators of 3d metals, HSE06 missed the measured gap, mostly an edge of absorption, by 0.7 eV on average, and was usually too wide."}, "notes": ["The least direct gap is taken within one spin.", "HSE06's band edges were sought on its k-mesh, at points where the ground state's bands lie at or near their edges, and where its own levels pointed to a narrower gap. So a place that symmetry doesn't fix is usually taken from those bands, and is only rough.", "Excitations within a partly filled d shell can absorb light far below this gap.", "Coordinates of k are in the reciprocal axes of the conventional cell.", "The remaining notes are on the crystal's structure and ground state.", "r²SCAN+rVV10 can choose the wrong magnetic order, or give one to a crystal that really has none."], "caution": "The crystal's structure or ground state is in some doubt; see the notes after the results.", "values": {"band_gap_eV": 3.42, "gap_type": "between opposite spins", "valence_top_at": "zone-boundary point k = (0, 0, 0.5)", "conduction_bottom_at": "zone-boundary point k = (0.5, 0, 0)", "least_direct_gap_eV": 3.54, "least_direct_gap_at": "near k = (0.32, −0.32, 0.22)"}, "structure": {"cell": {"a": 6.868, "b": 8.457, "c": 8.707, "alpha": 99.91, "beta": 113.73, "gamma": 102.8}, "sites": [["N", "2i", 0.1334, 0.9864, 0.2519], ["N", "2i", 0.2656, 0.0645, 0.5415], ["H", "2i", 0.073, 0.6462, 0.0803], ["H", "2i", 0.1658, 0.4438, 0.2519], ["H", "2i", 0.1799, 0.2352, 0.3903], ["H", "2i", 0.2805, 0.9808, 0.909], ["H", "2i", 0.3188, 0.8468, 0.0108], ["H", "2i", 0.3172, 0.5332, 0.575], ["H", "2i", 0.316, 0.1362, 0.6664], ["H", "2i", 0.3782, 0.8254, 0.7348], ["H", "2i", 0.4148, 0.5433, 0.1349], ["Ni", "1a", 0, 0, 0], ["C", "2i", 0.138, 0.6844, 0.2215], ["C", "2i", 0.1703, 0.8488, 0.3116], ["C", "2i", 0.1902, 0.5725, 0.3191], ["C", "2i", 0.1917, 0.1106, 0.3928], ["C", "2i", 0.2544, 0.8971, 0.4952], ["C", "2i", 0.2755, 0.6231, 0.5022], ["C", "2i", 0.31, 0.7864, 0.5937], ["C", "2i", 0.3517, 0.279, 1.0026], ["C", "2i", 0.445, 0.4649, 0.04], ["O", "2i", 0.2004, 0.8805, 0.9299], ["O", "2i", 0.2338, 0.2324, 0.0764], ["O", "2i", 0.3928, 0.1788, 0.9015]], "relaxed_in": "r²SCAN+rVV10", "starting_structure": "a measured one from the Crystallography Open Database"}, "ground_state": {"method": "r²SCAN+rVV10", "program": "dft", "energy_above_hull_meV_per_atom": 156, "band_gap_eV": 2.14, "magnetic_order": "ferromagnetic", "kind_of_order_is_decided_in_this_method": false}, "notes_on_the_results": {"notes": ["The valence top is in the minority spin, and the conduction bottom in the other.", "The remaining notes are on the crystal's structure and ground state.", "The magnetic order is undecided, since the lowest states are too close to rank with confidence.", "The gap depends on the order: in r²SCAN+rVV10 and on the same k-points, another state, with opposed spins and no net moment, has a gap that is 0.09 eV wider."]}, "run_times": {"this_property": ["HSE06 single point with band energies (47 atoms, 3×3×3 k-mesh, bands at 8 k-points, spin-polarised): 62 s on 32 vCPUs (AMD EPYC)."]}}